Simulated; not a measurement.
{"fragment": "Cl", "formula": "Cl", "covered_by": "N(CH3)2*, 5 in the cell, or 4.0 a nm²", "face": "tetragonal WSi₂(112)", "about": "Part of a network of reactions for the thermal atomic layer deposition of WSi2 on itself. The slab was cut from the crystal at rev-vdW-DF2's lattice (a = 3.226, c = 7.858 Å), and is 8.4 Å thick, with its lowest 57% of atoms held and Si outermost. In rev-vdW-DF2 it had the lowest surface energy of 19 endings of 9 low-index faces that aren't polar, each in its smallest cell, at chemical potentials midway between those of the film's equilibria with its two neighbouring solids. In rev-vdW-DF2's tests of this slab with Cl, CO and an adatom, a finer k-mesh than the energies' moved an energy of adsorption by up to 0.005 eV (0.3%), a wider cell (where the site was the same) by 0.04 eV (2.4%), and more held layers by 0.09 eV (5.5%), where the percentages are of those energies' mean size. Its outer atoms shift off their symmetric places, in patterns that lie within 0.02 eV a cell of one another. The film is taken to be this form of the crystal, though it may grow in another, or be amorphous.", "method": "Plane-wave PAW DFT in our DFT code. rev-vdW-DF2 made the structures and vibrations, from starts that learned potentials proposed, and r²SCAN+rVV10, optB88-vdW and RPBE are single points on those structures. optB88-vdW is close kin to rev-vdW-DF2, so their agreement shows little. RPBE has no dispersion, so it binds large fragments too weakly, to the slab and to each other. A star marks what is adsorbed. Energies are electronic, with no zero-point energy unless they say so. PET-MAD ran with D3 dispersion. The slab is W24Si60, with its lowest 48 atoms held, in a cell of 1.24 nm² by 25 Å, with a dipole correction. Its k-mesh is 2×2 shifted for structures and 3×3 for energies, which are extrapolated from a Gaussian smearing of 0.2 eV. Each energy had a search for lower electronic states. rev-vdW-DF2's also tested for a magnet, and the other methods have spin only where it found one. In a bond or a structure the slab's atoms are marked (s) and the layer's (l), and z is from the slab's highest atom under the layer alone. Atoms count as bonded within 1.22 times the sum of their covalent radii plus 0.1 Å, and hollows of different stacking aren't told apart. Wavenumbers are with the slab held still, so by the reduced mass the stretch of a bond to one of its atoms is too low, by up to about half where that atom is much the lighter. The layer is held still too, so the stretch of a heavy atom's bond to one of its light atoms can be several times too low. The layer's copies are spectators, and whatever the equation names is added to them. Every structure has that same count, which stay whole on the slab but are arranged anew, and its energy is taken against the layer alone, as its own search arranged it, which needn't be the lowest way. What is added can squeeze the spectators into the rest of a small cell, which can cost more than on a wide face at this coverage. Only a metal atom that is added, bare or in a complex, may bond to spectators, and not if one of its ligands is their like. Any other bond to one counts as another species, and so as another step. Whether such a layer would form, or last at a process's temperature, isn't tested here.", "the_layer_alone_in_rev-vdW-DF2": {"copies_by_their_bonds": {"N to 1 Si": 5}}, "known_errors": ["Against 9 binding energies of H, O and small molecules on Ru, Rh and Ir, derived from measurements, the mean absolute error was 0.33 eV (29% of the mean size) in rev-vdW-DF2, 0.49 (43%) in r²SCAN+rVV10, 0.33 (29%) in optB88-vdW and 0.29 (25%) in RPBE. In rev-vdW-DF2, all of them were too strong. RPBE's error is mostly that of NH₃ and two alkanes, which it binds too weakly or not at all. In rev-vdW-DF2, 7 differences between them of over 0.2 eV (0.61 on average) were 25% off, and 100% had the right sign. So rev-vdW-DF2 missed our pass mark (0.2 eV and 25%, with differences under 50% off and 85% right in sign). Trends between faces are barely tested. No measured case had a halogen, a precursor or a large ligand, or was on Mo or a compound.", "That check is of clean faces. Among spectators only two values were checked, water's binding among O on Ru and CO's barrier to burning among O on Rh (with 0.44 of a layer, against the measured 0.5), and the mean absolute error was 0.18 eV (20% of the mean size) in rev-vdW-DF2, 0.33 (37%) in r²SCAN+rVV10, 0.18 (21%) in optB88-vdW and 0.27 (30%) in RPBE. These are too few for a pass.", "A lower arrangement may exist. A fragment that is no step's reactant has seldom had such a start.", "Of 161 random states and tops on covered faces, a search twice as long from another seed found one lower by over 0.1 eV for 29 (18%), by 1.12 eV at most, and only a higher one for 25. It found one for 1 of the 2 that had none.", "In 14 random cases with no spin in the narrower cells, VASP's r²SCAN+rVV10 gave the saddles' heights over their two ends within 0.008 eV of this program's on average (1.0% of their mean size), and 0.04 eV at worst."], "search": "The learned potential PET-MAD relaxed 68 starts, and then 32 changes to the lowest. Some were set aside, as one of the slab's atoms left its site (1 start). Another learned potential relaxed the lowest again. DFT relaxed 4 of the proposed structures.", "reaction": "Cl(g) → Cl*", "its_energy_eV": {"covered": {"rev-vdW-DF2": -3.72, "r²SCAN+rVV10": -3.79, "optB88-vdW": -3.73, "RPBE": -3.11, "range": "0.68 eV, 19% of their mean size (0.07 eV without RPBE)", "signs": "agree"}, "clean": {"rev-vdW-DF2": -3.82, "r²SCAN+rVV10": -3.93, "optB88-vdW": -3.8, "RPBE": -3.49}}, "rise_from_the_clean_face_eV": {"rev-vdW-DF2": 0.1, "r²SCAN+rVV10": 0.14, "optB88-vdW": 0.07, "RPBE": 0.38, "range": "0.31 eV, 180% of their mean size (0.07 eV without RPBE)", "signs": "agree"}, "in_rev-vdW-DF2": {"bonded": "Cl to 1 Si", "bonded_on_the_clean_face": "Cl to 1 Si", "bonds_to_the_slab_Å": {"Cl1–Si(s)": [2.15]}, "bader_charge_e": -0.74, "work_function_eV": {"the_layer_alone": 3.69, "with_it": 3.91}, "to_the_nearest_spectators_Å": ["Cl1–H(l) 2.70", "Cl1–H(l) 2.71", "Cl1–H(l) 2.80"], "structure_Å": "Cl1 0.00 0.00 2.06; Si(s) -0.12 0.15 -0.08; H(l) -2.36 -1.29 1.91; H(l) -1.72 2.08 2.32; H(l) 1.05 -2.43 2.97"}, "run_times": ["a search for a fragment's layers with the learned potential PET-MAD (165 atoms): 5,395 s on 16 vCPUs (AMD EPYC).", "anneals by molecular dynamics, and relaxations with a learned potential, and not DFT (129 atoms): 86 s on one shared H100.", "relaxations with a learned potential, and not DFT, 2 runs (129 to 130 atoms): 1 to 2 s each on one shared H100.", "rev-vdW-DF2 relaxation of a slab in our DFT code, 9 runs (129 to 130 atoms): 74 to 363 s each on 16 vCPUs (AMD EPYC, Intel Xeon).", "rev-vdW-DF2 single point on a slab in our DFT code, with a search for lower electronic states, 3 runs (129 to 130 atoms): 35 to 313 s each on 16 vCPUs (AMD EPYC, Intel Xeon).", "a search for a fragment's poses with the learned potential PET-MAD (85 atoms): 104 s on 16 vCPUs (AMD EPYC).", "a search for a fragment's poses among spectators with the learned potential PET-MAD (130 atoms): 779 s on 16 vCPUs (AMD EPYC).", "r²SCAN+rVV10 single point on a slab in our DFT code, with a search for lower electronic states, 2 runs (129 to 130 atoms): 169 to 199 s each on 16 vCPUs (AMD EPYC, Intel Xeon).", "optB88-vdW single point on a slab in our DFT code, with a search for lower electronic states, 2 runs (129 to 130 atoms): 45 to 59 s each on 16 vCPUs (AMD EPYC).", "RPBE single point on a slab in our DFT code, with a search for lower electronic states, 2 runs (129 to 130 atoms): 37 to 60 s each on 16 vCPUs (AMD EPYC).", "rev-vdW-DF2 force constants of an adsorbate by finite differences in our DFT code (130 atoms): 81 s on 16 vCPUs (AMD EPYC)."]}